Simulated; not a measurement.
{"formula": "TlSnAsF6", "space_group": "P3", "property": "effective masses", "method": {"name": "r²SCAN+rVV10 without spin–orbit coupling or phonons, as the bare bands' conductivity masses, averaged over each edge's carriers at 300 K", "program": "The DFT code and BoltzTraP2 26.3.1"}, "notes": ["A carrier's mass is the harmonic mean over directions.", "The distance to the next band is the least at one k-point, among the states within 0.1 eV of the edge.", "Spin–orbit coupling on its heavy atoms can change the masses markedly.", "The remaining notes are on the crystal's structure and ground state.", "Without spin–orbit coupling, the gap in r²SCAN+rVV10 of a halide of Tl or Pb is typically about 10% too narrow.", "With spin–orbit coupling a gap in r²SCAN+rVV10 is usually too narrow, so it needn't be nearer the real one than the gap without."], "caution": "Some of these results are doubtful; see the notes after them.", "structure": {"cell": {"a": 6.512, "c": 4.267}, "sites": [["Tl", "1a", 0, 0, 0], ["Sn", "1b", "1/3", "2/3", 0.5202], ["As", "1c", "2/3", "1/3", 0.3695], ["F", "3d", 0.0764, 0.6612, 0.2206], ["F", "3d", 0.4222, 0.1409, 0.6106]], "relaxed_in": "r²SCAN+rVV10", "starting_structure": "a calculated one from the Alexandria database"}, "values": {"electron_mass_mₑ": 1.1, "electron_masses_by_direction_mₑ": {"in the ab plane": 6.6, "along c": 0.42}, "electron_density_of_states_mass_mₑ": 4.3, "effective_density_of_conduction_states_at_300_K_per_cm3": 2.2e+20, "conduction_bottom_at": "L", "distance_to_the_next_conduction_band_eV": 1.02, "hole_mass_mₑ": 4.5, "hole_masses_by_direction_mₑ": {"in the ab plane": 13, "along c": 2.0}, "hole_density_of_states_mass_mₑ": 6.1, "effective_density_of_valence_states_at_300_K_per_cm3": 3.8e+20, "valence_top_at": "A", "distance_to_the_next_valence_band_eV": 1.42}, "ground_state": {"method": "r²SCAN+rVV10", "program": "dft", "energy_above_hull_meV_per_atom": 92, "magnetic_order": "none"}, "notes_on_the_results": {"on_the_method": {"known_error": "We have no test on bands as narrow as its holes', whose masses depend strongly on the functional, and whose real carriers often hop as small polarons."}}, "run_times": {"this_property": ["r²SCAN+rVV10 single point with band energies, 2 runs (9 atoms, 72 k-points): 8 s (bands at 28 k-points) and 14 s (bands at 74 k-points) on 4 vCPUs (Intel Xeon).", "r²SCAN+rVV10 single point with band energies, 4 runs (9 atoms, 72 k-points): from 7 s (bands at 266 k-points) to 21 s (bands at 320 k-points) on 16 vCPUs (Intel Xeon), summing to 56 s.", "BoltzTraP2, band interpolation and Boltzmann transport (9 atoms, 2 bands, 556 irreducible k-points): 40 s on 4 vCPUs (AMD EPYC).", "Together these used 19 vCPU-minutes."]}}